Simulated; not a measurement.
{"formula": "La4AsP2", "space_group": "Cmcm", "property": "electric field gradients and quadrupole couplings", "method": {"name": "r²SCAN+rVV10", "program": "dft", "known_error": "In our tests on 74 crystals, none a known magnet or with a U, 83 quadrupole couplings lay typically 10% from the measured ones, but small ones can be far off, and in four salts with nearly degenerate d orbitals Fe's Mössbauer splittings were mostly 1.6 to 3 times too large."}, "notes": ["The gradients are for atoms at rest. Vzz is the tensor's principal value of largest size. A coupling is the size of eQVzz/h, for the isotope's tabulated quadrupole moment Q (Stone, IAEA, INDC(NDS)-0833, 2021). A site's number counts its element's sites in the structure's order.", "At La1, La2, La3 and P, a coarser mesh of k-points may change the gradient by up to a quarter, or by 0.04 × 10²¹ V/m² where it is small.", "The gradients are those of the magnetic state, whose order, uneven filling of the orbitals or slight distortion can give a site a gradient or an asymmetry that the structure's symmetry forbids. Where it makes a site's atoms differ, the largest is given. An NQR line leaves out the hyperfine field of that order, which would split it."], "caution": "The crystal's structure or ground state is in some doubt; see the notes after the results.", "structure": {"cell": {"a": 4.236, "b": 13.931, "c": 13.929}, "sites": [["La", "4a", 0, 0, 0], ["La", "4c", 0, 0.4493, 0.25], ["La", "8f", 0, 0.2727, 0.6232], ["As", "4c", 0, 0.104, 0.25], ["P", "8f", 0, 0.3618, 0.0616]], "relaxed_in": "r²SCAN+rVV10", "starting_structure": "a calculated one from the Alexandria database"}, "values": {"sites": {"La1": {"Vzz_1e21_V_per_m2": 22.4, "asymmetry": 0.02, "isotope": "139La", "quadrupole_coupling_size_MHz": 111, "highest_NQR_line_MHz": 23.9}, "La2": {"Vzz_1e21_V_per_m2": -5.13, "asymmetry": 0.47, "isotope": "139La", "quadrupole_coupling_size_MHz": 25.6, "highest_NQR_line_MHz": 5.35}, "La3": {"Vzz_1e21_V_per_m2": 11.1, "asymmetry": 0.11, "isotope": "139La", "quadrupole_coupling_size_MHz": 55.1, "highest_NQR_line_MHz": 11.8}, "As": {"Vzz_1e21_V_per_m2": 7.11, "asymmetry": 0.6, "Vzz_axis": "along c", "isotope": "75As", "quadrupole_coupling_size_MHz": 53.4, "highest_NQR_line_MHz": 28.3}, "P": {"Vzz_1e21_V_per_m2": 0.47, "asymmetry": 0.49}}}, "ground_state": {"method": "r²SCAN+rVV10", "program": "dft", "energy_above_hull_meV_per_atom": 31, "magnetic_order": "antiferromagnetic"}, "notes_on_the_results": {"notes": ["By Löwdin's projections, As's p orbital along the axis of Vzz holds 1.32 electrons, and the two across it 1.33 each on average. These counts move charge from anions to cations, so they compare only between sites with like neighbours, and to about 0.03 electron. In our tests an imbalance of under 0.2 electron followed the gradient poorly.", "The remaining notes are on the crystal's structure and ground state.", "Only some starts reach its moments, and DFT often gives such a metal moments that the real one lacks, so this one's may not be real."]}, "run_times": {"this_property": ["r²SCAN+rVV10 single point with electric field gradients, 2 runs (14 atoms, spin-polarised): 2.0 min (240 k-points) and 3.3 min (450 k-points) on 16 vCPUs (AMD EPYC).", "r²SCAN+rVV10 single point (14 atoms, 240 k-points, spin-polarised): 2.4 min on 16 vCPUs (AMD EPYC).", "Together these used 2.0 vCPU-hours."]}}